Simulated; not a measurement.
{"formula": "Ti3Bi2", "space_group": "R-3m", "property": "relaxed structure and formation energy", "method": {"name": "r²SCAN", "program": "dft", "known_error": "On compounds other than oxides and halides in our tests, it missed measured formation enthalpies by 0.06 eV per atom and volumes by 1.6% on average. Its competing phases and elements may have used any of our builds. Put on one zero, their energies agreed within 0.13 meV per atom in nine of ten, but about one magnetic run in fifty ended in another state."}, "notes": ["A learned potential took the relaxation's first steps, and DFT finished it. No distortion of lower symmetry was looked for, except any that an order of spins or orbitals brings, so the crystal may be unstable against one.", "The values with spin–orbit coupling rest on a further run, with no atom moved and the spins started along c. All the others leave it out. In our tests on four compounds of Pb, formation energies lay 0.12 eV per atom below measured enthalpies on average without the coupling, and 0.03 below with it.", "The hull is built from a list of measured and predicted phases of these elements, in the same method. Most of those were relaxed by a learned potential and then loosely by DFT, which in a few left the potential's cell as it was.", "In our tests the cohesive energies of 22 transition metals missed by 0.4 eV per atom on average, and a compound carries its elements' errors in proportion.", "Without spin–orbit coupling, which lowers free atoms of Tl, Pb, Bi and Po, the cohesive energy is too high.", "The states at the Fermi level are averaged over about 0.1 eV.", "A label such as Bi1 counts that element's sites, in the structure's order.", "The formation energy is relative to ω-Ti (lower in r²SCAN than its usual form) and rhombohedral Bi.", "Our list of phases has no other structure of this formula, so none was compared."], "caution": "Some of these results are doubtful; see the notes after them.", "structure": {"cell": {"a": 5.98, "c": 20.895}, "sites": [["Ti", "18h", 0.1644, 0.8356, 0.2196], ["Bi", "6c", 0, 0, 0.0991], ["Bi", "6c", 0, 0, 0.3332]], "relaxed_in": "r²SCAN", "before_relaxation": {"source": "a calculated one, made by putting other elements into a structure from the Materials Project or the Crystallography Open Database and relaxing it with the learned potential PET-OMat", "space_group": "R-3m", "cell": {"a": 5.954, "c": 21.257}, "sites": [["Ti", "18h", 0.1662, 0.8338, 0.2193], ["Bi", "6c", 0, 0, 0.0995], ["Bi", "6c", 0, 0, 0.3326]]}}, "values": {"formation_energy_eV_per_atom": -0.235, "energy_above_hull_meV_per_atom": 20, "cohesive_energy_eV_per_atom": 3.96, "band_gap_eV": 0.0, "states_at_fermi_level_per_eV_per_atom": 0.52, "unenhanced_sommerfeld_coefficient_mJ_per_K2_per_mol_of_atoms": 1.23, "density_g_per_cm3": 8.65, "volume_Å3_per_atom": 21.57, "magnetic_order": "antiferromagnetic", "kind_of_order_is_decided_in_this_method": true, "net_moment_μB_per_formula_unit": 0.0, "formation_energy_with_spin_orbit_eV_per_atom": -0.199, "band_gap_with_spin_orbit_eV": 0.0, "states_at_fermi_level_with_spin_orbit_per_eV_per_atom": 0.53, "dimensions_of_bonding": 3, "is_polar": false, "nearest_neighbours_Å": {"Ti–Ti": 2.82, "Ti–Bi": 2.92}, "neighbours": {"Ti": "6 Ti (2 at 2.82, 2 at 2.95 and 2 at 3.03 Å) and 5 Bi at 2.92 to 3.04 Å", "Bi1": "9 Ti (6 at 3.01 and 3 at 3.04 Å)", "Bi2": "6 Ti (3 at 2.92 and 3 at 2.95 Å) and 3 Bi at 3.45 Å"}, "lowest_mixture_of_other_formulas": [{"formula": "Ti5Bi4", "space_group": "I4/m", "share_of_atoms": 0.6, "formation_energy_eV_per_atom": -0.259, "structure_is_from": "Alexandria"}, {"formula": "Ti2Bi", "space_group": "I4/mmm", "share_of_atoms": 0.4, "formation_energy_eV_per_atom": -0.248, "structure_is_from": "the Materials Project"}], "energy_above_that_mixture_meV_per_atom": 20}, "notes_on_the_results": {"notes": ["Only some starts reach its moments, and DFT often gives such a metal moments that the real one lacks, so this one's may not be real.", "In its magnetic order, a distortion strains the crystal by up to 1.0% and shifts atoms by up to 0.08 Å, which is averaged out in the structure that is given."]}, "run_times": {"relaxation_and_ground_state": ["r²SCAN single point, 15 runs: from 7 s (10 atoms, 50 k-points, spin-polarised) to 61 s (10 atoms, 196 k-points, spin-polarised, light settings) on 4 vCPUs, summing to 6.6 min.", "r²SCAN single point, 3 runs (spin-polarised): from 7 s (20 atoms, 98 k-points, light settings) to 68 s (10 atoms, 480 k-points) on 16 vCPUs, summing to 1.8 min.", "r²SCAN relaxation, 3 runs (10 atoms, 196 k-points, spin-polarised): from 24 s (6 steps) to 60 s (7 steps) on 16 vCPUs, summing to 2.1 min.", "r²SCAN relaxation (10 atoms, 196 k-points, spin-polarised, 7 steps): 2.9 min on 4 vCPUs (Intel Xeon Platinum 8124M).", "r²SCAN single point, 3 runs (10 atoms, 196 k-points, spin-polarised, light settings): 3.7 to 4.7 min each on 4 vCPUs (Intel Xeon), summing to 12 min.", "r²SCAN single point with band energies (10 atoms, 480 k-points, bands at 298 k-points, spin-polarised): 5.1 min on 4 vCPUs (Intel Xeon 6975P-C).", "r²SCAN single point with density of states (10 atoms, 100 k-points, 800-point k-mesh for the density of states, spin-polarised): 23 s on 16 vCPUs (AMD EPYC).", "r²SCAN+SOC single point with density of states (10 atoms, 100 k-points, 800-point k-mesh for the density of states): 9.5 min on 16 vCPUs (Intel Xeon).", "Together these used 5.5 vCPU-hours."]}}